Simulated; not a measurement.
{"formula": "Tl2H2Te", "space_group": "R-3m", "property": "band gap", "method": {"name": "HSE06, without phonons or spin–orbit coupling, but for the values that name the coupling", "program": "dft", "known_error": "In our tests on 56 compounds of Tl, Pb or Bi, HSE06 without spin–orbit coupling missed the measured gap by 0.5 eV on average, and was usually too wide."}, "notes": ["The change that spin–orbit coupling makes to the gap is from HSE06 made self-consistent with it.", "The gap with the coupling is the one to compare with measurement.", "In our tests on 16 gaps under 4 eV, HSE06 with the coupling was 0.2 eV narrower than measured on average, and it can be 1 eV narrower in an ionic crystal.", "Coordinates of k are in the reciprocal axes of the conventional cell."], "structure": {"cell": {"a": 4.964, "c": 16.923}, "sites": [["Tl", "6c", 0, 0, 0.2384], ["H", "6c", 0, 0, 0.4778], ["Te", "3a", 0, 0, 0]], "relaxed_in": "r²SCAN+rVV10", "starting_structure": "a calculated one from the Alexandria database"}, "values": {"band_gap_eV": 0.6, "gap_type": "indirect", "valence_top_at": "zone-boundary point k = (0, 0, 1.5)", "conduction_bottom_at": "Γ", "least_direct_gap_eV": 1.47, "least_direct_gap_at": "Γ", "band_gap_with_spin_orbit_eV": 0.2, "least_direct_gap_with_spin_orbit_eV": 1.01}, "ground_state": {"method": "r²SCAN+rVV10", "program": "dft", "energy_above_hull_meV_per_atom": 50, "band_gap_eV": 0.46, "band_gap_with_spin_orbit_eV": 0.07, "magnetic_order": "none"}, "notes_on_the_results": {"notes": ["The remaining notes are on the crystal's structure and ground state.", "The crystal's relaxation began in space group C2/m with 5 atoms in the primitive cell, and ended within 0.03 Å of the higher symmetry of space group R-3m."]}, "run_times": {"this_property": ["HSE06 single point with band energies (5 atoms, 144 k-points, bands at 6 k-points): 17 s on 16 vCPUs (Intel Xeon).", "HSE06 single point (5 atoms, 30 k-points): 7 s on 16 vCPUs (Intel Xeon).", "HSE06+SOC single point (5 atoms, 30 k-points): 26 s on 16 vCPUs (Intel Xeon).", "Together these used 13 vCPU-minutes."]}}